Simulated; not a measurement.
{"formula": "Ti3VZn2", "space_group": "Cmmm", "property": "Bader charges", "method": {"name": "r²SCAN, with Bader's analysis of the density", "program": "our DFT code", "known_error": "In our tests on over 100 crystals, our DFT code's and VASP's mean charges of an element differed by 0.01 e in the median, and by about 0.3 e at most, in perchlorates, where our DFT code's match a calculation with all the electrons."}, "notes": ["Sites are numbered by element in the order of the structure's list, and are given only where an element's atoms differ by 0.05 e or more.", "A Bader charge is not an oxidation state: in a salt it's usually smaller, and in an alloy it also counts how the atoms share the space.", "Our own script averages the atoms' charges, and gives any maximum of the density on a bond between two like atoms of a non-metal or metalloid to those atoms.", "Electrons between the atoms, as in an electride, count as an atom's unless the density has a maximum there.", "The remaining notes are on the crystal's structure and ground state.", "r²SCAN can give a metal moments that are too large, or that the real one lacks, and can choose the wrong order."], "values": {"mean_charges_e": {"Ti": 0.95, "V": -0.56, "Zn": -1.14}, "charges_of_unlike_sites_e": {"Zn1": -1.24, "Zn2": -1.07, "Zn3": -1.12}, "mean_basin_volumes_Å3": {"Ti": 12.5, "V": 17.5, "Zn": 19.2}}, "structure": {"cell": {"a": 4.449, "b": 13.31, "c": 6.303}, "sites": [["Ti", "4k", 0, 0, 0.2434], ["Ti", "8n", 0, 0.3318, 0.2442], ["V", "4i", 0, 0.1674, 0], ["Zn", "2b", 0.5, 0, 0], ["Zn", "2c", 0.5, 0, 0.5], ["Zn", "4j", 0, 0.1659, 0.5]], "relaxed_in": "r²SCAN", "starting_structure": "a calculated one from the Alexandria database"}, "ground_state": {"method": "r²SCAN", "program": "our DFT code", "energy_above_hull_meV_per_atom": 8, "magnetic_order": "antiferromagnetic"}, "run_times": {"this_property": ["Our DFT code, r²SCAN single point with Bader charges (24 atoms, 288 k-points, spin-polarised): 70 s on 16 vCPUs (AMD EPYC)."]}}